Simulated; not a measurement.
{"formula": "Ag2CdBr2Cl2", "space_group": "Pmn2_1", "property": "electric field gradients and quadrupole couplings", "method": {"name": "r²SCAN+rVV10", "program": "dft", "known_error": "In our tests on 74 crystals, 83 quadrupole couplings of various elements lay typically 10% from the measured ones, and within 25% four times in five, though small ones can be far off."}, "notes": ["The gradients are for atoms at rest. Vzz is the tensor's principal value of largest size. A coupling is the size of eQVzz/h, for the isotope's tabulated quadrupole moment Q (Stone, IAEA, INDC(NDS)-0833, 2021). A site's number counts its element's sites in the structure's order.", "The remaining notes are on the crystal's structure and ground state.", "r²SCAN+rVV10 puts Cu's and Ag's filled d levels too high, so such a compound's gap is typically 1 to 2 eV too narrow, and can close."], "caution": "Some of these results are doubtful; see the notes after them.", "structure": {"cell": {"a": 7.669, "b": 7.401, "c": 6.831}, "sites": [["Ag", "4b", 0.1987, 0.1833, 0], ["Cd", "2a", 0, 0.6847, 0.0256], ["Br", "2a", 0, 0.3846, 0.2287], ["Br", "2a", 0, 0.6522, 0.6505], ["Cl", "4b", 0.2625, 0.8573, 0.1349]], "relaxed_in": "r²SCAN+rVV10", "starting_structure": "a calculated one, made by putting other elements into a structure from the Materials Project or the Crystallography Open Database and relaxing it with the learned potential PET-OMat"}, "values": {"sites": {"Ag": {"Vzz_1e21_V_per_m2": -5.73, "asymmetry": 0.96}, "Cd": {"Vzz_1e21_V_per_m2": -2.75, "asymmetry": 0.27}, "Br1": {"Vzz_1e21_V_per_m2": -16.2, "asymmetry": 0.66, "isotope": "79Br", "quadrupole_coupling_size_MHz": 121, "highest_NQR_line_MHz": 64.8}, "Br2": {"Vzz_1e21_V_per_m2": 21.3, "asymmetry": 0.55, "isotope": "79Br", "quadrupole_coupling_size_MHz": 159, "highest_NQR_line_MHz": 83.3}, "Cl": {"Vzz_1e21_V_per_m2": -8.69, "asymmetry": 0.51, "Vzz_axis": "at 81° to its shortest bond (to Cd)", "isotope": "35Cl", "quadrupole_coupling_size_MHz": 17.2, "highest_NQR_line_MHz": 8.96}}}, "ground_state": {"method": "r²SCAN+rVV10", "program": "dft", "energy_above_hull_meV_per_atom": 100, "magnetic_order": "none"}, "notes_on_the_results": {"notes": ["By Löwdin's projections, Cl's p orbital along the axis of Vzz holds 1.95 electrons, and the two across it 1.84 each on average. These counts move charge from anions to cations, so they compare only between sites with like neighbours, and to about 0.03 electron. In our tests an imbalance of under 0.2 electron followed the gradient poorly.", "Where the asymmetry is near 1, Vzz's sign and axis say little.", "The remaining notes are on the crystal's structure and ground state.", "The crystal's relaxation moved far from the starting structure."]}, "run_times": {"this_property": ["r²SCAN+rVV10 single point with electric field gradients (14 atoms, 96 k-points): 69 s on 4 vCPUs (Intel Xeon).", "r²SCAN+rVV10 single point (14 atoms, 96 k-points): 91 s on 4 vCPUs (Intel Xeon).", "Together these used 11 vCPU-minutes."]}}